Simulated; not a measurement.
{"formula": "Ba4LaZr3O12", "space_group": "Im-3m", "property": "electric field gradients and quadrupole couplings", "method": {"name": "r²SCAN", "program": "dft", "known_error": "In our tests on 74 crystals, none a known magnet or with a U, 83 quadrupole couplings lay typically 10% from the measured ones, but small ones can be far off, and in four salts with nearly degenerate d orbitals Fe's Mössbauer splittings were mostly 1.6 to 3 times too large."}, "notes": ["The gradients are those of the magnetic state, whose order, uneven filling of the orbitals or slight distortion can give a site a gradient or an asymmetry that the structure's symmetry forbids. An NQR line leaves out the hyperfine field of that order, which would split it.", "The remaining notes are on the crystal's structure and ground state.", "Without a U, r²SCAN can turn an insulating oxide or halide with moments into a metal.", "r²SCAN can give a metal moments that are too large, or that the real one lacks, and can choose the wrong order."], "caution": "Some of these results are doubtful; see the notes after them.", "structure": {"cell": {"a": 8.61}, "sites": [["Ba", "8c", 0.25, 0.25, 0.25], ["La", "2a", 0, 0, 0], ["Zr", "6b", 0, 0.5, 0.5], ["O", "12d", 0.25, 0, 0.5], ["O", "12e", 0.2651, 0, 0]], "relaxed_in": "r²SCAN", "starting_structure": "a calculated one from the Alexandria database"}, "values": {"sites": null}, "ground_state": {"method": "r²SCAN", "program": "dft", "energy_above_hull_meV_per_atom": 102, "magnetic_order": "ferromagnetic", "kind_of_order_is_decided_in_this_method": false}, "notes_on_the_results": {"notes": ["The gradients are for atoms at rest. Vzz is the tensor's principal value of largest size, in 10²¹ V/m², and η its asymmetry. C_Q is the size of eQVzz/h, for ¹⁷O, which has spin 5/2 and Q = −25.6 mb (Stone, IAEA, INDC(NDS)-0833, 2021). A site's number counts its element's sites in the structure's order. None is given as a value, since a gradient at O didn't settle.", "At O1, Vzz = −0.79 along ⟨100⟩ (towards a neighbouring Zr) and η = 0, so ¹⁷O has C_Q = 0.490 MHz and its highest NQR line at 0.147 MHz.", "The gradient at O2 didn't settle, since its Vzz of about +0.10 changes by 0.12 on a coarser mesh of k-points.", "By Löwdin's projections, O1's p orbital along the axis of Vzz holds 1.66 electrons, and the two across it 1.67 each on average. These counts move charge from anions to cations, so they compare only between sites with like neighbours, and to about 0.03 electron. In our tests an imbalance of under 0.2 electron followed the gradient poorly.", "Vzz at other sites: Ba +5.06, La 0 by symmetry, Zr −8.13.", "At another element's site that isn't called unsure, a coarser mesh of k-points may change the gradient by up to a quarter, or by 0.04 × 10²¹ V/m² where it is small.", "The remaining notes are on the crystal's structure and ground state.", "The magnetic order is undecided, since a rougher run with opposed spins, which are slight within the atomic spheres, ended near or below parallel spins and wasn't followed up.", "The ground state's Fermi level lies about 0.2 eV below a gap of about 3.8 eV, with 1 hole between them for every 20 atoms. A functional without exact exchange, or a high symmetry, can spread out a carrier that the real crystal traps."]}, "run_times": {"this_property": ["r²SCAN single point with electric field gradients, 2 runs (20 atoms, spin-polarised): 26 s (7×7×7 k-mesh) and 34 s (9×9×9 k-mesh) on 16 vCPUs (Intel Xeon).", "r²SCAN single point (20 atoms, 7×7×7 k-mesh, spin-polarised): 47 s on 16 vCPUs (Intel Xeon).", "Together these used 29 vCPU-minutes."]}}